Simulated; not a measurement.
{"formula": "Mg2Ni3O8", "space_group": "C2/m", "property": "infrared spectrum", "method": {"name": "r²SCAN+U (U = 2.4 eV on Ni), from the harmonic vibrations at Γ and the Born charges", "program": "dft", "known_error": "In our tests of r²SCAN on 200 measured infrared and Raman lines of 41 crystals, half of the frequencies were within 1.6% and nine in ten within 7%, soft ones worst, but no intensity was compared with a measurement."}, "notes": ["By symmetry, the optical modes are 10Ag + 8Bg, seen in Raman spectra alone; and 7Au + 11Bu, seen in infrared spectra alone.", "Only a few kinds of bond are examined in naming a mode's motion, so it may also stretch others.", "The lines are at their harmonic, transverse frequencies. Stability away from Γ wasn't calculated. Intensities are areas, averaged over directions and for a mole of the formula as it's written. A relative one has the largest as 100, and is null where symmetry forbids the line. Brackets give the direction of the field that is absorbed. Only the main shares of the kinetic energy are given.", "The remaining notes are on the crystal's structure and ground state.", "In a compound of low-spin Fe, Co or Ni without moments, the gap in r²SCAN+U can be too wide as well as too narrow."], "caution": "The crystal's structure or ground state is in some doubt; see the notes after the results.", "values": {"infrared_active_lines": 18, "strongest_line_cm-1": 590, "its_intensity_km_per_mol": 1405, "total_intensity_km_per_mol": 7074, "highest_polar_longitudinal_frequency_cm-1": 727, "lines": [{"frequency_cm-1": 244, "symmetry": "Ag", "relative_intensity": null, "raman_active": true, "kinetic_energy": "Mg 83%"}, {"frequency_cm-1": 246, "symmetry": "Bg", "relative_intensity": null, "raman_active": true, "kinetic_energy": "Ni 50%, O 31%, Mg 19%"}, {"frequency_cm-1": 247, "symmetry": "Bu (⊥ b)", "relative_intensity": 5, "raman_active": false, "kinetic_energy": "O 50%, Ni 35%"}, {"frequency_cm-1": 255, "symmetry": "Au (∥ b)", "relative_intensity": 7, "raman_active": false, "kinetic_energy": "Mg 49%, Ni 32%, O 19%"}, {"frequency_cm-1": 256, "symmetry": "Bu (⊥ b)", "relative_intensity": 22, "raman_active": false, "kinetic_energy": "Mg 69%, Ni 20%"}, {"frequency_cm-1": 292, "symmetry": "Ag", "relative_intensity": null, "raman_active": true, "kinetic_energy": "Mg 52%, O 47%"}, {"frequency_cm-1": 300, "symmetry": "Bg", "relative_intensity": null, "raman_active": true, "kinetic_energy": "Ni 48%, O 45%"}, {"frequency_cm-1": 308, "symmetry": "Ag", "relative_intensity": null, "raman_active": true, "kinetic_energy": "Mg 50%, O 48%"}, {"frequency_cm-1": 327, "symmetry": "Bu (⊥ b)", "relative_intensity": 48, "raman_active": false, "kinetic_energy": "Mg 76%"}, {"frequency_cm-1": 333, "symmetry": "Bg", "relative_intensity": null, "raman_active": true, "kinetic_energy": "Mg 41%, O 38%, Ni 21%"}, {"frequency_cm-1": 338, "symmetry": "Au (∥ b)", "relative_intensity": 9, "raman_active": false, "kinetic_energy": "Ni 58%, Mg 23%, O 19%"}, {"frequency_cm-1": 348, "symmetry": "Bu (⊥ b)", "relative_intensity": 2, "raman_active": false, "kinetic_energy": "O 59%, Ni 40%"}, {"frequency_cm-1": 390, "symmetry": "Bg", "relative_intensity": null, "raman_active": true, "kinetic_energy": "O 48%, Mg 29%, Ni 23%"}, {"frequency_cm-1": 400, "symmetry": "Au (∥ b)", "relative_intensity": 0, "raman_active": false, "kinetic_energy": "O 90%"}, {"frequency_cm-1": 434, "symmetry": "Ag", "relative_intensity": null, "raman_active": true, "kinetic_energy": "Ni 66%, O 24%"}, {"frequency_cm-1": 437, "symmetry": "Bu (⊥ b)", "relative_intensity": 8, "raman_active": false, "kinetic_energy": "Ni 52%, O 44%"}, {"frequency_cm-1": 475, "symmetry": "Ag", "relative_intensity": null, "raman_active": true, "kinetic_energy": "O 96%"}, {"frequency_cm-1": 478, "symmetry": "Bg", "relative_intensity": null, "raman_active": true, "kinetic_energy": "O 94%", "motion": "stretches Ni–O"}, {"frequency_cm-1": 490, "symmetry": "Bu (⊥ b)", "relative_intensity": 7, "raman_active": false, "kinetic_energy": "O 63%, Ni 34%"}, {"frequency_cm-1": 520, "symmetry": "Au (∥ b)", "relative_intensity": 24, "raman_active": false, "kinetic_energy": "O 92%", "motion": "stretches Ni–O"}, {"frequency_cm-1": 530, "symmetry": "Ag", "relative_intensity": null, "raman_active": true, "kinetic_energy": "O 98%", "motion": "stretches Ni–O"}, {"frequency_cm-1": 538, "symmetry": "Bu (⊥ b)", "relative_intensity": 2, "raman_active": false, "kinetic_energy": "O 87%", "motion": "stretches Ni–O"}, {"frequency_cm-1": 548, "symmetry": "Bg", "relative_intensity": null, "raman_active": true, "kinetic_energy": "O 78%, Ni 18%", "motion": "stretches Ni–O"}, {"frequency_cm-1": 577, "symmetry": "Ag", "relative_intensity": null, "raman_active": true, "kinetic_energy": "O 88%", "motion": "stretches Ni–O"}, {"frequency_cm-1": 586, "symmetry": "Bg", "relative_intensity": null, "raman_active": true, "kinetic_energy": "O 79%, Ni 20%", "motion": "stretches Ni–O"}, {"frequency_cm-1": 589, "symmetry": "Au (∥ b)", "relative_intensity": 65, "raman_active": false, "kinetic_energy": "O 80%, Ni 20%", "motion": "stretches Ni–O"}, {"frequency_cm-1": 590, "symmetry": "Bu (⊥ b)", "relative_intensity": 100, "raman_active": false, "kinetic_energy": "O 77%, Ni 23%", "motion": "stretches Ni–O"}, {"frequency_cm-1": 597, "symmetry": "Ag", "relative_intensity": null, "raman_active": true, "kinetic_energy": "O 94%", "motion": "stretches Ni–O"}, {"frequency_cm-1": 614, "symmetry": "Au (∥ b)", "relative_intensity": 37, "raman_active": false, "kinetic_energy": "O 82%, Ni 18%", "motion": "stretches Ni–O"}, {"frequency_cm-1": 622, "symmetry": "Bu (⊥ b)", "relative_intensity": 36, "raman_active": false, "kinetic_energy": "O 81%, Ni 19%", "motion": "stretches Ni–O"}, {"frequency_cm-1": 632, "symmetry": "Au (∥ b)", "relative_intensity": 63, "raman_active": false, "kinetic_energy": "O 81%", "motion": "stretches Ni–O"}, {"frequency_cm-1": 647, "symmetry": "Bg", "relative_intensity": null, "raman_active": true, "kinetic_energy": "O 86%", "motion": "stretches Ni–O"}, {"frequency_cm-1": 655, "symmetry": "Bu (⊥ b)", "relative_intensity": 40, "raman_active": false, "kinetic_energy": "O 77%, Ni 21%", "motion": "stretches Ni–O"}, {"frequency_cm-1": 663, "symmetry": "Ag", "relative_intensity": null, "raman_active": true, "kinetic_energy": "O 96%", "motion": "stretches Ni–O"}, {"frequency_cm-1": 696, "symmetry": "Bu (⊥ b)", "relative_intensity": 31, "raman_active": false, "kinetic_energy": "O 68%, Ni 31%", "motion": "stretches Ni–O"}, {"frequency_cm-1": 698, "symmetry": "Ag", "relative_intensity": null, "raman_active": true, "kinetic_energy": "O 95%", "motion": "stretches Ni–O"}]}, "structure": {"cell": {"a": 9.949, "b": 5.584, "c": 4.742, "beta": 108.07}, "sites": [["Mg", "4i", 0.2804, 0, 0.8562], ["Ni", "2a", 0, 0, 0], ["Ni", "4h", 0, 0.2544, 0.5], ["O", "4i", 0.103, 0, 0.402], ["O", "4i", 0.3918, 0, 0.564], ["O", "8j", 0.1122, 0.2263, 0.8911]], "relaxed_in": "r²SCAN+U (U = 2.4 eV on Ni)", "starting_structure": "a calculated one from the Alexandria database"}, "ground_state": {"method": "r²SCAN+U", "program": "dft", "energy_above_hull_meV_per_atom": 74, "magnetic_order": "none"}, "notes_on_the_results": {"notes": ["The Born charges, as means over directions and each element's atoms, are 2.40 for Mg, 2.50 for Ni and −1.54 for O. A line's dipole needn't follow from the mean Born charges, since their principal values run from 1.94 to 3.19 for Mg, from 0.46 to 4.24 for Ni and from −2.48 to −0.41 for O.", "The remaining notes are on the crystal's structure and ground state.", "Learned potentials relaxed some other structures of this formula and put them higher, and DFT didn't calculate them, so one may still be lower."]}, "run_times": {"this_property": ["r²SCAN+U DFPT Γ-point phonons, permittivity and Born charges with their ground state (13 atoms, 189 k-points, further k-points of its own for the field's response): 65 s on 16 vCPUs (AMD EPYC)."]}}